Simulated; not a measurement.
{"formula": "Y6Al2Sn", "space_group": "Immm", "property": "electric field gradients and quadrupole couplings", "method": {"name": "r²SCAN", "program": "dft", "known_error": "These runs use the DFT code's usual PAW data, as the ground state did."}, "notes": ["The gradients are for atoms at rest. Vzz is the tensor's principal value of largest size. A coupling is the size of eQVzz/h, for the isotope's tabulated quadrupole moment Q (Stone, IAEA, INDC(NDS)-0833, 2021). A site's number counts its element's sites in the structure's order.", "Spin–orbit coupling is left out, which can move the gradients at and beside Sn. In our tests it moved some heavy elements' by next to nothing, and Bi's in Bi₂Se₃ by over half.", "The gradients are those of the magnetic state, whose order, uneven filling of the orbitals or slight distortion can give a site a gradient or an asymmetry that the structure's symmetry forbids. Where it makes a site's atoms differ, the largest is given. An NQR line leaves out the hyperfine field of that order, which would split it."], "caution": "Some of these results are doubtful; see the notes after them.", "structure": {"cell": {"a": 9.636, "b": 9.782, "c": 10.847}, "sites": [["Y", "8l", 0, 0.2024, 0.1773], ["Y", "8m", 0.3015, 0, 0.2415], ["Y", "8n", 0.3138, 0.2792, 0], ["Al", "4e", 0.1457, 0, 0], ["Al", "4i", 0, 0, 0.3808], ["Sn", "2b", 0, 0.5, 0.5], ["Sn", "2d", 0.5, 0, 0.5]], "relaxed_in": "r²SCAN", "starting_structure": "a calculated one from the Alexandria database"}, "values": {"sites": {"Y1": {"Vzz_1e21_V_per_m2": 2.26, "asymmetry": 0.95}, "Y2": {"Vzz_1e21_V_per_m2": 3.87, "asymmetry": 0.59}, "Y3": {"Vzz_1e21_V_per_m2": -7.6, "asymmetry": 0.73}, "Al1": {"Vzz_1e21_V_per_m2": 3.14, "asymmetry": 0.28, "Vzz_axis": "along a (towards a neighbouring Al)", "isotope": "27Al", "quadrupole_coupling_size_MHz": 11.1, "highest_NQR_line_MHz": 3.29}, "Al2": {"Vzz_1e21_V_per_m2": -0.57, "asymmetry": 0.9, "Vzz_axis": "along b", "isotope": "27Al", "quadrupole_coupling_size_MHz": 2.03, "highest_NQR_line_MHz": 0.544}, "Sn1": {"Vzz_1e21_V_per_m2": 3.35, "asymmetry": 0.89}, "Sn2": {"Vzz_1e21_V_per_m2": -6.07, "asymmetry": 0.13}}}, "ground_state": {"method": "r²SCAN", "program": "dft", "energy_above_hull_meV_per_atom": 44, "magnetic_order": "antiferromagnetic", "kind_of_order_is_decided_in_this_method": false}, "notes_on_the_results": {"notes": ["At Y1, Y2, Y3, Sn1 and Sn2, a coarser mesh of k-points may change the gradient by up to a quarter, or by 0.04 × 10²¹ V/m² where it is small.", "Where the asymmetry is near 1, Vzz's sign and axis say little.", "The remaining notes are on the crystal's structure and ground state.", "Only some starts reach its moments, and DFT often gives such a metal moments that the real one lacks, so this one's may not be real."]}, "run_times": {"this_property": ["r²SCAN single point with electric field gradients (36 atoms, 96 k-points, spin-polarised): 2.6 min on 16 vCPUs (Intel Xeon).", "r²SCAN single point with electric field gradients on a coarser k-mesh as a check (36 atoms, 54 k-points, spin-polarised): 3.4 min on 4 vCPUs (Intel Xeon).", "Together these used 56 vCPU-minutes."]}}